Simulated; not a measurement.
{"molecule": "HCO", "what": "The cross section and rate for the ionisation of formyl radical by electrons, with its polarisability, in the gas", "formula": "CHO", "about": "Each species is calculated as one molecule in vacuum, in its lowest form found. Molecules are chosen to fill series, and some have never been made.", "series": ["The ions of the acyl radicals XCO, in the gas", "The ions of M(O)H, in the gas", "The ions of C(O)X, in the gas", "The ions of C(O)Hₙ, in the gas"], "method": {"structure": "The lowest form found of the neutral, a doublet, from starts that the learned potential OrbMol-v2 proposed. It was relaxed in ωB97X-D3(BJ), in PySCF.", "cross_section": "The binary-encounter-Bethe (BEB) model of Kim and Rudd (Phys. Rev. A 50, 3954), a formula with no fitted constant, on the binding and kinetic energies of Hartree–Fock orbitals from PySCF 2.15.1. Those are in def2-TZVP. The level with the largest share (100%) of the orbital that ωB97X-D3(BJ)'s ion lacks is moved to ωB97M-V's vertical ionisation energy, as is any that lies above that, and the others keep Hartree–Fock's energies, which are often too deep. The rates depend strongly on those levels, so they're rougher than the peak. It's the total over all the ions that a collision gives, but leaves out excitation followed by autoionisation. Orbitals of like energies are listed together.", "on_G₀W₀'s_levels": "The same sum, on ωB97X-D3(BJ)'s orbitals in that basis, with their binding energies from PySCF's G₀W₀ (density-fitted, by analytic continuation), and with no level moved. Each estimates a band of the photoelectron spectrum, without spin–orbit coupling, though beyond about 20 eV a real band often breaks up into satellites. Levels that DFT puts deeper than 40 eV only keep DFT's energies, and are marked so. A level's make-up is Löwdin's, in the free atoms' orbitals. Each spin has levels of its own, which only roughly stand for the ion's multiplets.", "dipole_and_polarisability": "ωB97M-V without its VV10 term, in PySCF, with all electrons in x2c-TZVPPall and diffuse functions. The polarisability is the electronic part alone, from the dipole in small static fields."}, "checks_against_measurements": ["On 13 measured peak cross sections of main-group molecules (etchants, CO2 and halides of Si, Ga, Ge and Sn), BEB on Hartree–Fock's levels is off by a mean of 1.54 Å² (20.6%), and it misses the limits that were set beforehand (20% in values, 50% in their differences, and 85% of those with the right sign). Its mean signed error is -9.8%, and its largest is 3.71 Å². Its differences between related molecules are 38% off, and 10 of the 11 that are clearly not zero have the right sign. On those 13, BEB on G₀W₀'s levels is off by 22.7%, and misses the limits too. On 7 more (alcohols, oxides of nitrogen and C2H2), which are too few to judge, the two are off by 12.5% and 20.6%, or 16.1% and 19.5% with a rough value for SiMe4.", "The rates, and the cross sections away from the peak, aren't checked.", "On 240 measured photoelectron bands up to 20 eV, of 50 small closed-shell molecules with no metal (matched in order), G₀W₀ is off by a mean of 0.24 eV (1.6%) and at most 1.0 eV, which passes the limit of 3% that was set beforehand. On 58 measured first bands of closed shells, many with heavy atoms, G₀W₀ is off by a mean of 0.15 eV (1.3%) and at most 0.5 eV, which passes the limit of 3% that was set beforehand. Radicals' aren't checked.", "On 16 measured polarisabilities (of hydrides, halides, three metallocenes and OsO4), ωB97M-V is off by a mean of 0.31 Å³ (3.6%), which passes the limit of 6% that was set beforehand, as do its trends. It had no case like this one, so this counts as unchecked."], "vertical_ionisation_energy_eV": {"ωB97M-V": 9.45, "PBE0-D3(BJ)": 9.68, "r²SCAN-D4": 9.65, "B2GP-PLYP-D3(BJ)": 9.36, "CCSD(T)": 9.22}, "Hartree–Fock_orbitals_[binding_eV,kinetic_eV,electrons]": [[10.7, 49.3, 1, "moved to the ionisation energy"], [14.4, 51.1, 1], [15.8, 50.9, 2], [17.8, 55.6, 1], [18.2, 53.2, 1], [19.5, 55.0, 1], [21.7, 51.6, 1], [23.3, 49.2, 1], [39.5, 75.8, 2], [308.7, 436.1, 2], [560.9, 794.5, 2]], "BEB_cross_section_Å²": {"10 eV": 0.0305, "12 eV": 0.149, "15 eV": 0.322, "20 eV": 0.821, "30 eV": 1.87, "50 eV": 2.91, "70 eV": 3.26, "100 eV": 3.33, "200 eV": 2.83, "500 eV": 1.75, "1000 eV": 1.09}, "its_peak": {"eV": 91, "Å²": 3.34}, "BEB_rate_coefficient_for_Maxwellian_electrons_m³_per_s": {"kT = 2 eV": {"value": 6.9e-17, "with_the_methods'_highest_and_lowest_ionisation_energies": [6e-17, 7.9e-17]}, "kT = 3 eV": {"value": 5.1e-16, "with_the_methods'_highest_and_lowest_ionisation_energies": [4.7e-16, 5.6e-16]}, "kT = 5 eV": {"value": 3.3e-15, "with_the_methods'_highest_and_lowest_ionisation_energies": [3.1e-15, 3.5e-15]}, "kT = 10 eV": {"value": 1.9e-14, "with_the_methods'_highest_and_lowest_ionisation_energies": [1.8e-14, 1.9e-14]}}, "on_G₀W₀'s_levels": {"G₀W₀_levels_[binding_eV,kinetic_eV,electrons,make-up]": [[9.5, 50.1, 1, "41% C 2p, 34% O 2p"], [14.3, 52.2, 1, "62% O 2p, 24% C 2p"], [15.6, 53.0, 2, "68% O 2p, 30% C 2p"], [15.8, 55.0, 1, "58% O 2p, 25% C 2p"], [17.0, 58.5, 1, "57% O 2p"], [17.7, 58.8, 1, "60% O 2p"], [20.2, 48.5, 1, "27% C 2s, 22% H 1s"], [21.1, 47.7, 1, "30% C 2s, 24% H 1s"], [34.3, 77.0, 2, "58% O 2s"], [282.3, 435.5, 2, "99% C 1s", "DFT's"], [524.6, 793.8, 2, "100% O 1s", "DFT's"]], "BEB_cross_section_Å²": {"10 eV": 0.0292, "12 eV": 0.146, "15 eV": 0.318, "20 eV": 0.9, "30 eV": 2.05, "50 eV": 3.15, "70 eV": 3.51, "100 eV": 3.57, "200 eV": 3.02, "500 eV": 1.87, "1000 eV": 1.16}, "its_peak": {"eV": 90, "Å²": 3.59}, "BEB_rate_coefficient_for_Maxwellian_electrons_m³_per_s": {"kT = 2 eV": 6.9e-17, "kT = 3 eV": 5.3e-16, "kT = 5 eV": 3.5e-15, "kT = 10 eV": 2e-14}, "agreement": "Its first level, at 9.47 eV, is within 1% of ωB97M-V's vertical ionisation energy. Its peak is 7% above that on Hartree–Fock's levels, and its rate at kT = 3 eV is 4% above theirs."}, "in_ωB97M-V": {"dipole_moment_D": 1.65, "mean_polarisability_Å³": 2.59}, "atoms_in_ωB97X-D3(BJ)_Å": "C 0.000 0.000 0.000; O -1.038 -0.388 -0.381; H 0.377 1.050 -0.142", "run_times": ["ωB97X-D3(BJ) relaxations of a neutral species, with its vibrations, and its single points in four functionals and with spin–orbit coupling, and its ions at that structure, its Hartree–Fock orbitals and its dipole in small fields, in PySCF (3 atoms): 50 s on 4 vCPUs (AMD EPYC).", "ωB97X-D3(BJ) single points of a neutral and its cation, with the neutral's Hartree–Fock orbitals and G0W0 levels, in PySCF (3 atoms): 8 s on 4 vCPUs (AMD EPYC)."]}